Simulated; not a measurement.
{"formula": "C3H5NS2", "space_group": "P-1", "property": "relaxed structure and formation energy", "method": {"name": "r²SCAN+rVV10", "program": "dft", "known_error": "On molecular and organic crystals with hydrogen in our tests, none with a Hubbard U, it put 14 formation energies 0.1 eV per atom below their measured enthalpies, and made volumes 5% too small, on average. Its competing phases and elements may have used any of our builds. Put on one zero, their energies agreed within 0.13 meV per atom in nine of ten, but about one magnetic run in fifty ended in another state."}, "notes": ["The hull is built from a list of measured and predicted phases of these elements, in the same method. Most of those were relaxed by a learned potential and then loosely by DFT, which in a few left the potential's cell as it was.", "The formation energy leaves out zero-point energy, which matters with so much hydrogen, and in our tests those of compounds rich in N–H bonds lay 0.06 to 0.19 eV per atom below their measured enthalpies.", "The cohesive energy is relative to free atoms, and not to free molecules.", "An organic compound can lie far above the hull and still keep, since its bonds change only over high barriers.", "A label such as C1 counts that element's sites, in the structure's order.", "The formation energy is relative to graphite, H₂ molecules, N₂ molecules and orthorhombic S₈.", "Our list of phases has no other structure of this formula, so none was compared.", "In a crystal of molecules, the gap in r²SCAN+rVV10 was typically 35 to 45% narrower than by G₀W₀ in our tests."], "values": {"formation_energy_eV_per_atom": -0.082, "energy_above_hull_meV_per_atom": 147, "cohesive_energy_eV_per_atom": 4.24, "band_gap_eV": 3.04, "gap_is_direct": true, "least_direct_gap_eV": 3.04, "density_g_per_cm3": 1.66, "volume_Å3_per_atom": 10.83, "magnetic_order": "none", "dimensions_of_bonding": 0, "is_polar": false, "nearest_neighbours_Å": {"H–N": 1.03, "C–H": 1.09, "C–N": 1.32, "C–S": 1.68}, "neighbours": {"C1": "2 H at 1.09 Å (108° apart), 1 N at 1.45 Å and 1 C at 1.54 Å (N–C–C 108°)", "C2": "1 N at 1.32 Å and 2 S at 1.68 and 1.74 Å", "C3": "2 H at 1.09 Å (110° apart), 1 C at 1.54 Å and 1 S at 1.82 Å (C–C–S 107°)", "H1, H2, H4 and H5": "1 C at 1.09 Å", "H3": "1 N at 1.03 Å, facing 1 S at 2.32 Å (N–H···S 174°)", "N": "1 H at 1.03 Å and 2 C at 1.32 and 1.45 Å (C–N–C 119°)", "S1": "2 C at 1.74 and 1.82 Å (94° apart)", "S2": "1 C at 1.68 Å"}, "lowest_mixture_of_other_formulas": [{"formula": "(NH4)2S5", "space_group": "P2_1/c", "share_of_atoms": 0.511, "formation_energy_eV_per_atom": -0.3, "structure_is_from": "the Materials Project"}, {"formula": "C", "share_of_atoms": 0.25}, {"formula": "(NH4)2S", "space_group": "Fm-3m", "share_of_atoms": 0.125, "formation_energy_eV_per_atom": -0.377, "structure_is_from": "OQMD"}, {"formula": "CH4", "space_group": "I-43m", "share_of_atoms": 0.114, "formation_energy_eV_per_atom": -0.258, "structure_is_from": "the Materials Project"}], "energy_above_that_mixture_meV_per_atom": 147}, "measured": ["Measured at 120 K: a = 5.484 Å, b = 6.500 Å, c = 7.676 Å, α = 84.12°, β = 73.82° and γ = 71.79° (Acta Crystallographica C, 2006; COD 2014326). The relaxed volume is 4.5% smaller. In the measured cell, the relaxed fractional coordinates put every atom but H within 0.07 Å of its measured place, and every H within 0.21 Å. A measured place of H is often rough, above all where it was found with X-rays, which hardly see H and put it too near the atom that it is bonded to.", "Measured: volume 11.34 Å³/atom (120 K, diffraction)."], "structure": {"cell": {"a": 5.376, "b": 6.393, "c": 7.531, "alpha": 84.6, "beta": 75.59, "gamma": 71.93}, "sites": [["C", "2i", 0.0727, 0.1558, 0.2299], ["C", "2i", 0.1089, 0.4611, 0.6996], ["C", "2i", 0.3083, 0.2408, 0.125], ["H", "2i", -0.002, 0.0821, 0.1367], ["H", "2i", 0.1354, 0.0308, 0.3324], ["H", "2i", 0.3132, 0.6819, 0.5929], ["H", "2i", 0.3544, 0.2138, 0.9781], ["H", "2i", 0.4876, 0.1643, 0.1778], ["N", "2i", 0.1425, 0.6589, 0.68], ["S", "2i", 0.2043, 0.536, 0.1621], ["S", "2i", 0.3307, 0.2275, 0.6079]], "relaxed_in": "r²SCAN+rVV10", "before_relaxation": {"source": "a measured one from the Crystallography Open Database", "space_group": "P-1", "cell": {"a": 5.484, "b": 6.5, "c": 7.676, "alpha": 84.12, "beta": 73.82, "gamma": 71.79}, "sites": [["C", "2i", 0.0745, 0.1598, 0.2374], ["C", "2i", 0.111, 0.4609, 0.7], ["C", "2i", 0.3062, 0.2426, 0.1302], ["H", "2i", 0.0153, 0.0895, 0.155], ["H", "2i", 0.1306, 0.0519, 0.3303], ["H", "2i", 0.282, 0.675, 0.61], ["H", "2i", 0.3492, 0.2108, 0.9998], ["H", "2i", 0.4659, 0.1712, 0.1747], ["N", "2i", 0.1418, 0.656, 0.6759], ["S", "2i", 0.204, 0.5325, 0.1627], ["S", "2i", 0.3325, 0.2286, 0.6153]]}}, "notes_on_the_results": {"notes": ["DFT reaches this structure both by itself and after a learned potential has taken the relaxation's first steps. No distortion of lower symmetry was looked for, except any that an order of spins or orbitals brings, so the crystal may be unstable against one.", "The strongest bonds, judged by their lengths, form separate C₃H₅NS₂ groups, and the shortest contact between those is H–S at 2.32 Å. Between atoms other than H it is S–S at 3.25 Å.", "No moments survive from a start with parallel spins.", "The band gap is direct, at the zone-boundary point k = (0.5, 0.5, 0.5). Here k is in the reciprocal axes of the conventional cell."]}, "run_times": {"relaxation_and_ground_state": ["The learned potential PET-MAD, first guess at the structure, which DFT may not use (22 atoms): 17 s on 4 vCPUs (Intel Xeon).", "r²SCAN+rVV10 single point, 2 runs (22 atoms, 48 k-points, spin-polarised): 7 to 8 s each on 16 vCPUs (AMD EPYC).", "r²SCAN+rVV10 relaxation, 5 runs (22 atoms): from 7 s (48 k-points, 2 steps) to 23 s (48 k-points, 15 steps) on 16 vCPUs (AMD EPYC), summing to 59 s.", "r²SCAN+rVV10 single point with band energies, 2 runs (22 atoms, 48 k-points): 6 s (bands at 7 k-points) and 9 s (bands at 156 k-points) on 16 vCPUs (AMD EPYC).", "Together these used 25 vCPU-minutes."]}}